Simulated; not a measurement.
{"formula": "ZrCo2Pt", "space_group": "P4/mmm", "property": "plasma frequency and Fermi velocity", "method": {"name": "r²SCAN", "program": "The DFT code and BoltzTraP2 26.3.1", "known_error": "In our tests on 28 metals, its plasma frequencies missed the measured ones by 13% in the median and were mostly too high, most of all in the magnets Fe and FeSn, at 1.7 and 2.6 times the measured."}, "notes": ["BoltzTraP2 interpolated the bands from 320 irreducible k-points. The sums over the Fermi surface are at 300 K, without spin–orbit coupling. The plasma frequency is Drude's, unscreened. All electrons are taken to have one mean free path λ, which isn't calculated. Correlations that make electrons heavier are left out.", "These are the figures of the magnetic order that is given, and can change much with that order.", "The remaining notes are on the crystal's structure and ground state.", "r²SCAN puts the magnetic metals Cr, Fe and Co too low in energy beside many of their compounds, so one that has been made can seem unstable, most of all where that element is among its competing phases.", "r²SCAN can give a metal moments that are too large, or that the real one lacks, and can choose the wrong order."], "values": {"plasma_frequency_eV": 4.03, "rms_fermi_velocity_1e5_m_per_s": 4.02, "resistivity_times_mean_free_path_1e-16_ohm_m2": 15.0, "lowest_plasma_frequency_eV": 3.78, "highest_plasma_frequency_eV": 4.15, "resistivity_times_mean_free_path_along_best_axis_1e-16_ohm_m2": 14.2, "resistivity_times_mean_free_path_along_worst_axis_1e-16_ohm_m2": 17.1, "spin_polarisation_of_current_percent": -33}, "structure": {"cell": {"a": 3.844, "c": 3.86}, "sites": [["Zr", "1a", 0, 0, 0], ["Co", "2e", 0, 0.5, 0.5], ["Pt", "1c", 0.5, 0.5, 0]], "relaxed_in": "r²SCAN", "starting_structure": "a calculated one from the Alexandria database"}, "ground_state": {"method": "r²SCAN", "program": "dft", "energy_above_hull_meV_per_atom": 151, "magnetic_order": "ferromagnetic"}, "notes_on_the_results": {"notes": ["The plasma frequency is 4.15 eV in the ab plane and 3.78 along c, with a root mean square of 4.03.", "The resistivity times λ is 14.2 × 10⁻¹⁶ Ω m² in the ab plane and 17.1 along c, with a harmonic mean of 15.0.", "The mean plasma frequency is 2.34 eV for the majority spin and 3.28 eV for the minority spin, which add in squares. In these sums the two spins have 0.03 and 0.52 states per eV and atom, with root-mean-square velocities of 9.62 and 3.38 × 10⁵ m/s. With one relaxation time, the current's spin polarisation is 33%, in favour of the minority spin."]}, "run_times": {"this_property": ["r²SCAN single point with band energies (4 atoms, 3,456 k-points, bands at 135 k-points, spin-polarised): 55 s on 4 vCPUs (Intel Xeon).", "r²SCAN single point with band energies, 2 runs (4 atoms, 3,456 k-points, bands at 320 k-points, spin-polarised): 22 to 23 s each on 16 vCPUs (Intel Xeon).", "BoltzTraP2, band interpolation and Boltzmann transport, 2 runs (4 atoms, 8 bands): 16 s (135 irreducible k-points) and 22 s (320 irreducible k-points) on 4 vCPUs (AMD EPYC).", "Together these used 18 vCPU-minutes."]}}